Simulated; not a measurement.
{"formula": "MnAl4", "space_group": "Cm", "property": "surface energy and work function", "of": {"face": "(0 2 1)", "terminations": ["2 Al, with MnAl2 at 0.35 Å beneath it as cut", "Al, with Al at 0.25 Å and Al at 0.36 Å beneath it as cut"]}, "method": {"name": "r²SCAN on a slab", "program": "dft", "known_error": "In our r²SCAN tests on four faces of Fe and Ni, work functions were 0.25 to 1.0 eV too low, and Fe's mean surface energy matched measurement; other magnets' are untested."}, "notes": ["The slab was started in the crystal's magnetic order, and no other was tried at the face.", "The surface stress is rough: in our test on one face of a metal, it went from 0.8 to 1.9 N/m with the mesh and the thickness.", "The moments are sizes, for each element's outermost atoms, however deep those lie. Each is within a sphere whose radius is about 0.4 of its atom's shortest bond, so a change in that bond at the face changes the value by that alone.", "The cut breaks 35.2 Al–Al (2.67 to 3.23 Å) and 13.7 Mn–Al (2.43 to 2.78 Å) bonds per nm², for the two new faces together.", "The slab's two sides differ, so its energy and stress are their means, and any pair of numbers is in the order of the terminations.", "The slab is bare and stoichiometric. A learned potential (PET-OMat) chose its cut and starting positions, from which r²SCAN relaxed it, with its middle held. A reconstruction may have been missed, and no other thickness was tried.", "The remaining notes are on the crystal's structure and ground state.", "r²SCAN can give a metal moments that are too large, or that the real one lacks, and can choose the wrong order."], "caution": "The crystal's structure or ground state is in some doubt; see the notes after the results.", "structure": {"cell": {"a": 5.106, "b": 17.383, "c": 5.033, "beta": 99.64}, "sites": [["Mn", "2a", 0, 0, 0], ["Mn", "4b", 0.1422, 0.3621, 0.6545], ["Al", "2a", 0.4908, 0, 0.8433], ["Al", "2a", 0.8354, 0, 0.4806], ["Al", "4b", 0.1512, 0.118, 0.7731], ["Al", "4b", 0.2689, 0.2295, 0.3972], ["Al", "4b", 0.3063, 0.3743, 0.1727], ["Al", "4b", 0.3267, 0.0754, 0.3053], ["Al", "4b", 0.4525, 0.2466, 0.9119]], "relaxed_in": "r²SCAN", "starting_structure": "a guess, made by putting other elements into another crystal's structure, and relaxing or resizing it with learned potentials", "slab": {"atoms": 90, "thickness_A": 12.9, "surface_cell": {"a": 10.21, "b": 10.58, "gamma": 108.9}}}, "values": {"mean_surface_energy_J_per_m2": 1.26, "work_function_eV": [4.25, 4.12], "mean_tensile_surface_stress_averaged_over_directions_N_per_m": 1.2, "outer_atoms_move_out_from_slab_middle_A": [{"Al": {"least": -0.09, "greatest": 0.03}}, {"Al": -0.04}], "moment_within_spheres_of_topmost_atoms_μB": [{"Mn": 3.41}, {"Mn": 2.98}], "their_moment_within_spheres_in_the_crystal_μB": [{"Mn": 2.21}, {"Mn": 2.25}]}, "ground_state": {"method": "r²SCAN", "program": "dft", "energy_above_hull_meV_per_atom": 28, "magnetic_order": "antiferromagnetic"}, "notes_on_the_results": {"notes": ["The remaining notes are on the crystal's structure and ground state.", "In its magnetic order, a distortion shifts atoms by up to 0.01 Å, which is averaged out in the structure that is given."]}, "run_times": {"this_property": ["The learned potential PET-OMat, first guess at the structure, which DFT may not use (30 atoms): 8 s on 4 vCPUs (Intel Xeon).", "The learned potential PET-OMat, screening and relaxations of candidate slabs, 5 runs: from 74 s (at most 96 atoms, 1 face) to 3.5 min (at most 96 atoms, 10 faces) on 16 vCPUs (AMD EPYC), summing to 12 min.", "r²SCAN relaxation in a fixed cell, 5 runs (spin-polarised, cell with vacuum): from 4.0 min (60 atoms, 30 k-points, 7 steps) to 4.9 min (90 atoms, 16 k-points, 6 steps) on 16 vCPUs (AMD EPYC), summing to 22 min.", "r²SCAN single point, 8 runs (spin-polarised): from 1.8 min (30 atoms, 504 k-points) to 4.6 min (90 atoms, 36 k-points, cell with vacuum) on 16 vCPUs (AMD EPYC), summing to 26 min.", "Together these used 16 vCPU-hours.", "These runs were for 5 cuts of its faces together."]}}